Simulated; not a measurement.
{"material": "P-6m2 WC(10-10) on P4/mmm CoPt(100)", "family": "joints between two conductors", "design": {"substrate": "CoPt", "film": "WC", "fit": 1}, "method": "Our DFT code. r²SCAN+rVV10 with PAW at 480 eV and a dipole correction, on two stoichiometric slabs that meet at one interface, in vacuum. Each slab is about 12 Å thick. The learned potential PET-MAD, with D3, thins the strained film, relaxes each slab's far face, and searches the placings of a few stored endings. It moves a magnetic metal, and some other magnets, only as a whole, and those thin as a usual metal does. For up to three pairs of endings, DFT then relaxes up to 6 Å on each side of the interface, with the rest of the film rigid, and the same atoms of each slab alone. The values are those of the pair with the highest work of separation less the cost of its two cuts, which is the potential's less what the bare slabs gain in DFT. The crystals were relaxed once beforehand in VASP's r²SCAN+rVV10, and PET-MAD ranked their faces.", "check_against_measurements": {"summary": "The works were compared with published values for 30 pairs. The 6 pairs of solid elements, whose values rest on estimated surface energies, were 0.27 J/m² off (root mean square), but the 24 of a metal on a carbide, nitride or boride, mostly measured as liquid drops and then raised by 28% (the median by which the solid metals' calculated surface energies exceed their liquids' measured surface tensions), were 1.3 J/m² too high on average, and their differences hardly beat predicting none (1.15 against 1.26 J/m²). The work functions of 41 faces, nearly all of elements, were 0.31 eV off, and 0.11 eV too low on average. Works between other compounds, and the distance, are unchecked. About a fifth of the library was added after this comparison: most of its magnets, ordered alloys and semimetals, every crystal of over 24 atoms, and those with Pr, Nd or a noble gas.", "properties": {"work of separation": {"bar": "missed, with an error in a change of 1.18 J/m², against a bar of 0.45 and 1.44 for predicting no change", "least_change_taken_as_resolved": "1.45 J/m²"}, "contact potential": {"bar": "missed, with an error in a change of 0.41 eV, against a bar of 0.30 and 0.82 for predicting no change", "least_change_taken_as_resolved": "0.45 eV"}}}, "no_result": "The electrons did not reach self-consistency.", "run_times": ["structure search with the learned potential PET-MAD and D3 (110 atoms): 139 s on 16 vCPUs (AMD EPYC).", "r²SCAN+rVV10 relaxation of a slab in our DFT code, 5 runs (50 to 110 atoms): 68 to 2,579 s each on 16 vCPUs (AMD EPYC, Intel Xeon).", "r²SCAN+rVV10 single point of a slab in our DFT code, with no result: 11,565 s on 60 vCPUs (AMD EPYC).", "r²SCAN+rVV10 single point of a slab in our DFT code, 3 runs (50 to 60 atoms): 65 to 157 s each on 16 vCPUs (AMD EPYC, Intel Xeon).", "r²SCAN+rVV10 single point of a slab in our DFT code (110 atoms): 2,517 s on 60 vCPUs (AMD EPYC)."]}